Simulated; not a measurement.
{"formula": "CaCl2·2H2O", "space_group": "Pbcn", "property": "spin–orbit splittings at the band edges", "method": {"name": "r²SCAN with spin–orbit coupling", "program": "dft", "known_error": "In our tests on 11 semiconductors with no atom heavier than tellurium, r²SCAN's split-off energies were typically 5% under the measured ones (in Carrier and Wei, arXiv:cond-mat/0403409), while its gaps are usually too narrow, and its spin splittings have had only one test against measurement (Sakano et al., arXiv:1205.3005)."}, "notes": ["The bands, and so the gap, were made self-consistent with spin–orbit coupling, with no atom moved.", "The crystal has an inversion, which with time reversal keeps every level twofold, so no band's spins are split.", "Coordinates of k are in the reciprocal axes of the conventional cell.", "The remaining notes are on the crystal's structure and ground state.", "A real form can lie above another if it is made at high pressure or temperature. DFT can also misrank two forms, as r²SCAN puts rutile above anatase, and hcp Co above bcc.", "The gap in r²SCAN+rVV10 is typically 20 to 30% too narrow, by our tests."], "caution": "The crystal's structure or ground state is in some doubt; see the notes after the results.", "values": {"r²SCAN_gap_without_the_coupling_eV": 6.08, "r²SCAN_gap_with_the_coupling_eV": 6.08, "valence_top_at": "near k = (0.29, 0, 0)", "conduction_bottom_at": "Γ", "valence_spin_splitting_meV": 0, "valence_spin_splitting_coefficient_α_eV_Å": 0, "conduction_spin_splitting_meV": 0, "conduction_spin_splitting_coefficient_α_eV_Å": 0}, "structure": {"cell": {"a": 5.85, "b": 7.326, "c": 11.829}, "sites": [["Ca", "4c", 0, 0.2389, 0.25], ["O", "8d", 0.2258, 0.2809, 0.611], ["H", "8d", 0.0795, 0.2172, 0.6123], ["H", "8d", 0.2305, 0.3492, 0.5404], ["Cl", "8d", 0.218, 0.0337, 0.8693]], "relaxed_in": "r²SCAN+rVV10", "starting_structure": "a calculated one from the Alexandria database"}, "ground_state": {"method": "r²SCAN+rVV10", "program": "dft", "energy_above_hull_meV_per_atom": 18, "magnetic_order": "none"}, "notes_on_the_results": {"notes": ["Without the coupling, neither edge is a threefold level that lies clear of the other bands, so no split-off energy is given.", "The remaining notes are on the crystal's structure and ground state.", "The crystal's relaxation moved far from the starting structure.", "The crystal lies 18 meV per atom above another structure of this formula, one built by analogy with a form of SrO₂H₄Cl₂, in space group C2/c."]}, "run_times": {"this_property": ["r²SCAN single point (36 atoms, 16 k-points): 17 s on 4 vCPUs (Intel Xeon).", "r²SCAN single point (36 atoms, 80 k-points): 10 s on 16 vCPUs (AMD EPYC).", "r²SCAN single point with band energies, 2 runs (36 atoms, 16 k-points): 6 s (bands at 12 k-points) and 25 s (bands at 59 k-points) on 16 vCPUs (Intel Xeon).", "r²SCAN+SOC single point with band energies (36 atoms, 16 k-points, with a search for the band edges over many further k-points): 41 s on 16 vCPUs (Intel Xeon).", "Together these used 23 vCPU-minutes."]}}